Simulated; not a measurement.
{"formula": "V2GeC", "space_group": "P6_3/mmc", "property": "a calculation that gave no result", "of": "relaxed structure and ground state", "method": {"name": "B3LYP", "program": "dft", "in_general": "The crystal is relaxed with density functional theory in a plane-wave PAW code, using B3LYP, a hybrid functional that was fitted to molecules, with a fifth of exact exchange, with spin. DFT starts from a learned potential's guess (PET-MAD or PET-OMat) where that lies near the starting structure, and from the starting structure too where the guess goes far. A few collinear magnetic orders are tried wherever a moment survives, and the relaxation keeps the starting symmetry unless such an order lowers it. All this is at 0 K, for perfectly ordered crystals, without zero-point energy, spin–orbit coupling, a Hubbard U or long-range dispersion forces. Here r²SCAN relaxes each crystal first and searches its magnetic orders. B3LYP then relaxes it again on a coarser k-mesh, and its energy is corrected to the usual mesh by the change that r²SCAN shows between the two. In HSE06, where we tested it, that leaves an error of about 2 meV per atom in an insulator, and up to 20 in a metal. Where both functionals give a crystal no moments and a gap of over 0.15 eV, and r²SCAN shows that the coarser mesh displaces its structure, that is corrected in the same way."}, "notes": ["Its times may leave out other runs that it had begun."], "structure": {"relaxed_in": null, "starting_structure": "a calculated one from the Materials Project", "before_relaxation": {"space_group": "P6_3/mmc", "cell": {"a": 3.005, "c": 12.024}, "sites": [["V", "4f", "1/3", "2/3", 0.5892], ["Ge", "2c", "1/3", "2/3", 0.25], ["C", "2a", 0, 0, 0]]}}, "notes_on_the_results": {"notes": ["The electrons did not reach self-consistency."]}, "run_times": {"this_calculation": ["r²SCAN single point, 9 runs (8 atoms): from 6 s (432 k-points, light settings) to 15 s (432 k-points, spin-polarised, light settings) on 4 vCPUs, summing to 79 s.", "r²SCAN single point, 2 runs (16 atoms, 216 k-points, spin-polarised, light settings): 4 to 5 s each on 16 vCPUs (AMD EPYC).", "r²SCAN relaxation (8 atoms, 441 k-points, 5 steps): 8 s on 4 vCPUs (Intel Xeon 6975P-C).", "B3LYP single point, 3 runs (8 atoms, 128 k-points): from 34 s to 1.8 min (spin-polarised) on 16 vCPUs (AMD EPYC), summing to 3.8 min.", "B3LYP relaxation, with its SCF unconverged, 2 runs (8 atoms, 128 k-points, spin-polarised): 19 to 32 s each on 16 vCPUs (AMD EPYC).", "Together these used 82 vCPU-minutes."]}}